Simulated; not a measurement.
{"formula": "Ru2ZnGe", "space_group": "Fm-3m", "property": "Bader charges", "method": {"name": "r²SCAN, with Bader's analysis of the density", "program": "our DFT code", "known_error": "In our tests on over 100 crystals, our DFT code's and VASP's mean charges of an element differed by 0.01 e in the median, and by about 0.3 e at most, in perchlorates, where our DFT code's match a calculation with all the electrons."}, "notes": ["A Bader charge is not an oxidation state: in a salt it's usually smaller, and in an alloy it also counts how the atoms share the space.", "Our own script averages the atoms' charges, and gives any maximum of the density on a bond between two like atoms of a non-metal or metalloid to those atoms.", "Electrons between the atoms, as in an electride, count as an atom's unless the density has a maximum there."], "caution": "The crystal's structure or ground state is in some doubt; see the notes after the results.", "values": {"mean_charges_e": {"Ru": -0.39, "Zn": 0.47, "Ge": 0.32}, "mean_basin_volumes_Å3": {"Ru": 15.5, "Zn": 10.0, "Ge": 12.3}}, "structure": {"cell": {"a": 5.976}, "sites": [["Ru", "8c", 0.25, 0.25, 0.25], ["Zn", "4a", 0, 0, 0], ["Ge", "4b", 0.5, 0.5, 0.5]], "relaxed_in": "r²SCAN", "starting_structure": "a calculated one from the Alexandria database"}, "ground_state": {"method": "r²SCAN", "program": "our DFT code", "energy_above_hull_meV_per_atom": 45, "magnetic_order": "ferromagnetic", "kind_of_order_is_decided_in_this_method": false}, "notes_on_the_results": {"notes": ["The remaining notes are on the crystal's structure and ground state.", "The magnetic order is undecided, since the lowest states are too close to rank with confidence. DFT often gives a metal weak moments that the real one lacks, so this one's may not be real."]}, "run_times": {"this_property": ["Our DFT code, r²SCAN single point with Bader charges (4 atoms, 16×16×16 k-mesh, spin-polarised): 38 s on 4 vCPUs (AMD EPYC)."]}}